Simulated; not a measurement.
{"formula": "C17H17N3O2S", "space_group": "P2_1", "property": "band gap", "method": {"name": "HSE06, without phonons or spin–orbit coupling, but for the values that name the coupling", "program": "dft", "known_error": "In our tests on crystals of molecules or rare-gas atoms, HSE06's gap was 2 to 4.6 eV narrower than our G₀W₀'s and 3.8 narrower than one measured band gap, though 0.3 above one edge of absorption."}, "notes": ["Coordinates of k are in the reciprocal axes of the conventional cell."], "structure": {"cell": {"a": 9.785, "b": 7.783, "c": 11.541, "beta": 112.37}, "sites": [["C", "2a", 0.0176, 0, 0.4753], ["C", "2a", 0.0143, 0.3623, 0.2332], ["C", "2a", 0.0237, 0.9757, 0.9706], ["C", "2a", 0.0665, 0.85, 0.3117], ["C", "2a", 0.071, 0.4432, 0.1531], ["C", "2a", 0.0838, 0.3228, 0.7528], ["C", "2a", 0.117, 0.9383, 0.4252], ["C", "2a", 0.1337, 0.815, 0.8087], ["C", "2a", 0.1331, 0.4749, 0.5885], ["C", "2a", 0.1714, 0.9262, 0.0131], ["C", "2a", 0.1819, 0.3872, 0.7023], ["C", "2a", 0.2267, 0.8455, 0.9324], ["C", "2a", 0.2325, 0.486, 0.1973], ["C", "2a", 0.3151, 0.3438, 0.1591], ["C", "2a", 0.4103, 0.1573, 0.7369], ["C", "2a", 0.4697, 0.0326, 0.8195], ["C", "2a", 0.4836, 0.3638, 0.2133], ["H", "2a", 0.0186, 0.5406, 0.9665], ["H", "2a", 0.0573, 0.0682, 0.5639], ["H", "2a", 0.0869, 0.3365, 0.3295], ["H", "2a", 0.1244, 0.2535, 0.8409], ["H", "2a", 0.1442, 0.8025, 0.2729], ["H", "2a", 0.1761, 0.7548, 0.7444], ["H", "2a", 0.2127, 0.5251, 0.5526], ["H", "2a", 0.2343, 0.9583, 0.4751], ["H", "2a", 0.2448, 0.9511, 0.1092], ["H", "2a", 0.2478, 0.6078, 0.1564], ["H", "2a", 0.2789, 0.5019, 0.2993], ["H", "2a", 0.2783, 0.3386, 0.0573], ["H", "2a", 0.2888, 0.2188, 0.189], ["H", "2a", 0.3421, 0.8087, 0.9662], ["H", "2a", 0.3895, 0.1483, 0.6379], ["H", "2a", 0.471, 0.7614, 0.8266], ["H", "2a", 0.4907, 0.0513, 0.918], ["O", "2a", 0.401, 0.351, 0.9177], ["O", "2a", 0.4505, 0.4839, 0.7411], ["N", "2a", 0.4474, 0.1569, 0.4559], ["N", "2a", 0.4509, 0.8456, 0.6486], ["N", "2a", 0.4913, 0.2452, 0.3995], ["S", "2a", 0.3734, 0.3573, 0.7854]], "relaxed_in": "r²SCAN+rVV10", "starting_structure": "a measured one from the Crystallography Open Database"}, "values": {"band_gap_eV": 4.5, "gap_type": "indirect, but nearly direct", "valence_top_at": "zone-boundary point k = (0.5, 0, 0)", "conduction_bottom_at": "zone-boundary point k = (0, 0, 0.5)", "least_direct_gap_eV": 4.51, "least_direct_gap_at": "zone-boundary point k = (0, 0, 0.5)", "band_gap_with_spin_orbit_eV": 4.5}, "ground_state": {"method": "r²SCAN+rVV10", "program": "dft", "energy_above_hull_meV_per_atom": 281, "band_gap_eV": 3.72, "magnetic_order": "none"}, "notes_on_the_results": {"notes": ["Spin–orbit coupling doesn't change the gap in r²SCAN on this structure, and so is taken not to change HSE06's."]}, "run_times": {"this_property": ["HSE06 single point with band energies (80 atoms, 8 k-points, bands at 8 k-points): 75 s on 32 vCPUs (Intel Xeon).", "r²SCAN single point, 2 runs (80 atoms): 27 s (18 k-points) and 94 s (60 k-points) on 16 vCPUs (Intel Xeon).", "r²SCAN single point with band energies, 2 runs (80 atoms, 18 k-points): 59 s (bands at 61 k-points) and 1.7 min (bands at 60 k-points) on 16 vCPUs (Intel Xeon).", "r²SCAN+SOC single point with band energies (80 atoms, 18 k-points, with a search for the band edges over many further k-points): 7.0 min on 16 vCPUs (Intel Xeon).", "Together these used 3.8 vCPU-hours.", "Of these, the runs added for a study of the band edges with spin–orbit coupling (methods run: r²SCAN, r²SCAN+SOC) used 3.1 vCPU-hours.", "A calculation may also rest on runs that weren't added for it."]}}